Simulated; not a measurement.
{"formula": "RaGd2F8", "space_group": "C2/m", "property": "band gap", "method": {"name": "HSE06, without phonons or spin–orbit coupling, but for the values that name the coupling", "program": "dft", "known_error": "In our tests on 19 halides to which it gave over 6 eV, HSE06 was 2 eV narrower than the measured gap on average."}, "notes": ["The least direct gap is taken within one spin.", "That is with the moments along c, and is only an estimate, since a magnet's band edges may be other states in the two methods.", "Coordinates of k are in the reciprocal axes of the conventional cell.", "The remaining notes are on the crystal's structure and ground state.", "Nearly all the compounds of Ra from which the hull is built are copies of like elements' compounds, so a missing competing phase is likelier than usual.", "r²SCAN can choose the wrong magnetic order, or give one to a crystal that really has none."], "caution": "The crystal's structure or ground state is in some doubt; see the notes after the results.", "structure": {"cell": {"a": 7.122, "b": 10.763, "c": 4.358, "beta": 99.4}, "sites": [["Ra", "2a", 0, 0, 0], ["Gd", "4h", 0, 0.3244, 0.5], ["F", "4g", 0, 0.2604, 0], ["F", "4i", 0.3933, 0, 0.2246], ["F", "8j", 0.1865, 0.1408, 0.5593]], "relaxed_in": "r²SCAN", "starting_structure": "a guess, made by putting other elements into another crystal's structure, with its cell estimated from like compounds, by learned potentials and a fit to DFT's volumes"}, "values": {"band_gap_eV": 9.01, "gap_type": "indirect", "valence_top_at": "zone-boundary point k = (0, 1, 0)", "conduction_bottom_at": "Γ", "least_direct_gap_eV": 9.12, "least_direct_gap_at": "Γ", "band_gap_with_spin_orbit_eV": 8.78}, "ground_state": {"method": "r²SCAN", "program": "dft", "energy_above_hull_meV_per_atom": 0, "band_gap_eV": 6.18, "band_gap_with_spin_orbit_eV": 5.95, "magnetic_order": "ferromagnetic", "kind_of_order_is_decided_in_this_method": false}, "notes_on_the_results": {"notes": ["Both edges belong to the majority spin.", "The gap with spin–orbit coupling is HSE06's, less the 0.23 eV that the coupling takes from the gap in r²SCAN on this structure.", "The remaining notes are on the crystal's structure and ground state.", "The magnetic order is undecided, since the lowest states are too close to rank with confidence.", "The gap depends on the order: in r²SCAN and on the same k-points, another state, with opposed spins and no net moment, has a gap that is 0.14 eV wider."]}, "run_times": {"this_property": ["HSE06 single point with band energies (11 atoms, 36 k-points, bands at 6 k-points, spin-polarised): 40 s on 16 vCPUs (Intel Xeon)."]}}